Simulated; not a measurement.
{"formula": "La2Pt6P3", "space_group": "I4_1/amd", "property": "relaxed structure and formation energy", "method": {"name": "r²SCAN", "program": "our DFT code", "known_error": "On compounds other than oxides and halides in our tests, it missed measured formation enthalpies by 0.06 eV per atom and volumes by 1.6% on average. Its competing phases and elements may have used any of our builds. Put on one zero, their energies agreed within 0.13 meV per atom in nine of ten, but about one magnetic run in fifty ended in another state."}, "notes": ["A learned potential took the relaxation's first steps, and DFT finished it. No distortion of lower symmetry was looked for, except any that an order of spins or orbitals brings, so the crystal may be unstable against one.", "The values with spin–orbit coupling rest on a further run, with no atom moved. All the others leave it out. In our tests on six compounds, our DFT code and VASP differed by 0.01 eV per atom on average in the coupling's effect on the formation energy.", "The hull is built from a list of measured and predicted phases of these elements, in the same method. Most of those were relaxed by a learned potential and then loosely by DFT, which in a few left the potential's cell as it was.", "In our tests the cohesive energies of 22 transition metals missed by 0.4 eV per atom on average, and a compound carries its elements' errors in proportion.", "The states at the Fermi level are averaged over about 0.1 eV.", "A label such as Pt1 counts that element's sites, in the structure's order.", "The formation energy is relative to double hcp La, fcc Pt and black P (measured enthalpies usually start from red P or else from white P, which lies higher).", "Our list of phases has no other structure of this formula, so none was compared."], "structure": {"origin_choice": 2, "cell": {"a": 4.168, "c": 46.158}, "sites": [["La", "8e", 0, 0.25, 0.1746], ["Pt", "8e", 0, 0.25, 0.1001], ["Pt", "8e", 0, 0.25, 0.2739], ["Pt", "8e", 0, 0.25, 0.7718], ["P", "4a", 0, 0.75, 0.125], ["P", "8e", 0, 0.25, 0.048]], "relaxed_in": "r²SCAN", "before_relaxation": {"source": "a guess, made by putting other elements into another crystal's structure, and relaxing or resizing it with learned potentials", "space_group": "I4_1/amd", "origin_choice": 2, "cell": {"a": 4.17, "c": 46.349}, "sites": [["La", "8e", 0, 0.25, 0.1748], ["Pt", "8e", 0, 0.25, 0.1], ["Pt", "8e", 0, 0.25, 0.274], ["Pt", "8e", 0, 0.25, 0.7715], ["P", "4a", 0, 0.75, 0.125], ["P", "8e", 0, 0.25, 0.0477]]}}, "values": {"formation_energy_eV_per_atom": -1.11, "energy_above_hull_meV_per_atom": 17, "cohesive_energy_eV_per_atom": 5.85, "band_gap_eV": 0.0, "states_at_fermi_level_per_eV_per_atom": 0.47, "unenhanced_sommerfeld_coefficient_mJ_per_K2_per_mol_of_atoms": 1.12, "density_g_per_cm3": 12.77, "volume_Å3_per_atom": 18.22, "magnetic_order": "none", "formation_energy_with_spin_orbit_eV_per_atom": -1.078, "band_gap_with_spin_orbit_eV": 0.0, "states_at_fermi_level_with_spin_orbit_per_eV_per_atom": 0.48, "dimensions_of_bonding": 3, "is_polar": false, "nearest_neighbours_Å": {"Pt–P": 2.36, "La–P": 3.1}, "neighbours": {"La": "6 P (2 at 3.10 and 4 at 3.21 Å) and 9 Pt (6 at 3.16, 2 at 3.23 and 1 at 3.44 Å) [LaP₆ trigonal prism]", "Pt1": "3 P (2 at 2.38 and 1 at 2.40 Å) and 5 La (4 at 3.16 and 1 at 3.44 Å) [PtP₃ trigonal plane]", "Pt2": "2 P at 2.36 Å (124° apart), 8 Pt (4 at 2.95, 2 at 2.96 and 2 at 3.03 Å) and 2 La at 3.16 Å", "Pt3": "2 P at 2.41 Å (120° apart), 8 Pt (2 at 2.90, 4 at 2.95 and 2 at 2.96 Å) and 2 La at 3.23 Å [1 more P at 3.22 Å]", "P1": "4 Pt at 2.38 Å and 4 La at 3.10 Å", "P2": "5 Pt (2 at 2.36, 1 at 2.40 and 2 at 2.41 Å) and 4 La at 3.21 Å"}, "lowest_mixture_of_other_formulas": [{"formula": "LaPt3P", "space_group": "P4/nmm", "share_of_atoms": 0.727, "formation_energy_eV_per_atom": -1.145, "structure_is_from": "our own calculations"}, {"formula": "La2Pt4P3", "space_group": "I-4m2", "share_of_atoms": 0.164, "formation_energy_eV_per_atom": -1.27, "structure_is_by_analogy": true}, {"formula": "PtP2", "space_group": "Pa-3", "share_of_atoms": 0.109, "formation_energy_eV_per_atom": -0.794, "structure_is_from": "the Materials Project"}], "energy_above_that_mixture_meV_per_atom": 17}, "notes_on_the_results": {"notes": ["Through its 6 P, La shares faces with 2 La, edges with 2 La and 9 Pt, and corners with 8 La (La–P–La 123 to 134°) and 10 Pt. Through its 3 P, Pt1 shares edges with 5 La, and corners with 2 La and 10 Pt (Pt–P–Pt 104 to 122°). Through their 2 P, Pt2 and Pt3 each share edges with 2 La, and corners with 4 La and 8 Pt (Pt–P–Pt 76 to 124°).", "The relaxed crystal is itself among the listed phases, one built by analogy with a form of Sm₂Pt₆P₃.", "No lower state came from starting with parallel or opposed spins."]}, "run_times": {"relaxation_and_ground_state": ["The learned potential PET-MAD, first guess at the structure, which DFT may not use (22 atoms): 17 s on 4 vCPUs (AMD EPYC).", "Our DFT code, r²SCAN single point, 3 runs (22 atoms): from 28 s (81 k-points, light settings) to 54 s (49 k-points, spin-polarised) on 4 vCPUs (Intel Xeon), summing to 2.0 min.", "Our DFT code, r²SCAN single point, 11 runs: from 7 s (22 atoms, 81 k-points, spin-polarised, light settings) to 2.6 min (44 atoms, 72 k-points, spin-polarised, light settings) on 16 vCPUs (Intel Xeon), summing to 6.0 min.", "Our DFT code, r²SCAN relaxation (22 atoms, 121 k-points, 5 steps): 25 s on 16 vCPUs (Intel Xeon).", "Our DFT code, r²SCAN single point with band energies (22 atoms, 121 k-points, bands at 71 k-points): 27 s on 16 vCPUs (Intel Xeon).", "Our DFT code, r²SCAN single point with density of states (22 atoms, 49 k-points, 392-point k-mesh for the density of states): 17 s on 16 vCPUs (Intel Xeon).", "Our DFT code, r²SCAN+SOC single point with density of states (22 atoms, 49 k-points, 392-point k-mesh for the density of states): 52 s on 16 vCPUs (Intel Xeon).", "Together these used 2.3 vCPU-hours."]}}